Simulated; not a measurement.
{"formula": "Cu2ZrAl", "space_group": "Fm-3m", "property": "vacancy", "of": {"defect": "Cu vacancy", "charge": 0}, "method": {"name": "r²SCAN supercell, relaxed in a fixed cell", "program": "dft", "known_error": "In 25 pure metals the vacancy's energy was 0.3 eV from the measured one on average and up to 1.1 eV off; no alloy or metallic compound was checked, and of magnetic compounds only two oxides, whose O vacancies were 0.3 and 0.9 eV too high."}, "notes": ["It is in a supercell of 64 atoms that repeats every 10.7 Å.", "In the compound the chemical potential of Cu is at most its element's, and wherever it is lower, the vacancy costs less by as much."], "structure": {"cell": {"a": 6.203}, "sites": [["Cu", "8c", 0.25, 0.25, 0.25], ["Zr", "4a", 0, 0, 0], ["Al", "4b", 0.5, 0.5, 0.5]], "relaxed_in": "r²SCAN", "starting_structure": "a calculated one from the Materials Project"}, "values": {"formation_energy_with_its_atom_put_in_its_element_eV": 0.48, "the_same_with_no_atom_moved_eV": 0.82, "element_as": "fcc Cu (space group Fm-3m)", "change_of_net_moment_muB": 0.0}, "ground_state": {"method": "r²SCAN", "program": "dft", "energy_above_hull_meV_per_atom": 8, "magnetic_order": "none"}, "notes_on_the_results": {"notes": ["Relaxing moves the nearest atoms: 4 Zr by 0.37 Å inwards; 4 Al by 0.12 Å outwards; 6 Cu by 0.12 Å outwards.", "A learned potential (PET-OMat) gave DFT its first guess, and found no other low minimum by pushing the atoms around this vacancy. From the undistorted crystal, DFT reached the same energy."]}, "run_times": {"this_property": ["The learned potential PET-OMat, relaxations of a supercell with a vacancy (63 atoms, 1 defect position): 30 s on 16 vCPUs (AMD EPYC).", "r²SCAN relaxation in a fixed cell, 3 runs (3×3×3 k-mesh): from 26 s (64 atoms, 4 steps) to 31 s (63 atoms, 6 steps) on 16 vCPUs (AMD EPYC), summing to 86 s.", "r²SCAN single point, 6 runs (63 atoms): from 14 s (3×3×3 k-mesh) to 59 s (6×6×6 k-mesh) on 16 vCPUs (AMD EPYC), summing to 3.8 min.", "r²SCAN single point, 2 runs (4 atoms): 9 s (432 k-points) and 12 s (3,456 k-points) on 4 vCPUs (Intel Xeon).", "Together these used 93 vCPU-minutes.", "Its runs, timed or not, include those on the perfect crystal, but not any shared ones behind its element's energy."]}}